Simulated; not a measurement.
{"formula": "Ba2MgF6", "space_group": "P-3m1", "property": "phonon spectrum", "method": {"name": "harmonic phonons by finite displacements in r²SCAN", "program": "The DFT code for the forces and phonopy 4.13 for the interpolation, with our own scripts for the force constants and sums", "known_error": "In our tests of r²SCAN on insulators without moments, the highest optical frequency at Γ, without any longitudinal shift, was typically 1.3% from the measured one (91 crystals) and the entropy at 298 K 1.2% (62), with nine in ten within about 6 and 4%, but one soft polar mode was 30% too low."}, "notes": ["The force constants are from frozen waves at 6 distinct wavevectors, on a superlattice that is at least 11 Å across.", "The LO–TO splitting is from Born charges and ε∞ found by perturbation theory with r²SCAN.", "The optical frequencies at Γ are without the shift of the longitudinal modes.", "The sums over the modes are given whether or not the crystal survives to each temperature, and leave out anharmonicity and thermal expansion.", "An instability between the calculated wavevectors could be missed, as could a weak one to a uniform strain.", "The Debye temperature is that of a Debye spectrum with the same mean frequency, and can lie far from the usual one, which rests on the sound waves.", "The dispersion's lines are in the reciprocal axes of the conventional cell, and run from Γ up to the wave that doubles the primitive cell. A point with * is interpolated, which is least sure for the lowest branches, and can make a real mode imaginary. At ζ = 0 the longitudinal modes have their shift for that direction.", "The remaining notes are on the crystal's structure and ground state.", "The gap of a halide in r²SCAN is typically 25 to 35% too narrow, by our tests."], "values": {"has_imaginary_modes": false, "highest_frequency_cm-1": 524, "optical_frequencies_at_gamma_cm-1": [37, 106, 108, 108, 129, 129, 135, 154, 154, 196, 230, 230, 260, 260, 276, 298, 298, 300, 315, 315, 426, 435, 454, 454], "highest_longitudinal_frequency_at_gamma_cm-1": 524, "frequencies_at_zone_boundary_cm-1": {"M": [65, 79, 84, 86, 91, 116, 121, 125, 128, 164, 185, 207, 216, 222, 234, 242, 257, 289, 296, 302, 314, 331, 358, 397, 426, 455, 520], "L": [72, 78, 79, 102, 109, 124, 126, 141, 160, 160, 162, 169, 172, 220, 222, 225, 249, 303, 310, 314, 315, 359, 366, 422, 423, 450, 469], "A": [87, 87, 88, 88, 96, 120, 127, 127, 134, 134, 136, 177, 181, 181, 186, 276, 278, 278, 304, 304, 318, 318, 339, 445, 450, 450, 472]}, "dispersion_cm-1": {"(ζ, 0, 0)": {"ζ = 0": [0, 0, 0, 37, 106, 108, 108, 129, 135, 154, 154, 196, 228, 230, 243, 260, 260, 276, 298, 298, 300, 315, 330, 426, 435, 454, 524], "ζ = 1/4*": [43, 45, 77, 79, 101, 103, 104, 129, 131, 157, 169, 207, 221, 225, 239, 253, 260, 276, 298, 299, 315, 327, 331, 416, 430, 454, 522], "ζ = 1/2": [65, 79, 84, 86, 91, 116, 121, 125, 128, 164, 185, 207, 216, 222, 234, 242, 257, 289, 296, 302, 314, 331, 358, 397, 426, 455, 520]}, "(ζ, ζ, 0)": {"ζ = 0": [0, 0, 0, 37, 106, 108, 108, 129, 135, 154, 154, 196, 228, 230, 243, 260, 260, 276, 298, 298, 300, 315, 330, 426, 435, 454, 524], "ζ = 1/3*": [61, 84, 84, 97, 97, 112, 131, 134, 150, 150, 177, 177, 227, 227, 246, 246, 265, 265, 296, 324, 324, 329, 329, 395, 425, 492, 492], "ζ = 1/2": [65, 79, 84, 86, 91, 116, 121, 125, 128, 164, 185, 207, 216, 222, 234, 242, 257, 289, 296, 302, 314, 331, 358, 397, 426, 455, 520]}, "(0, 0, ζ)": {"ζ = 0": [0, 0, 0, 37, 106, 108, 108, 129, 129, 154, 154, 196, 205, 230, 230, 260, 260, 298, 298, 300, 315, 315, 325, 435, 454, 454, 496], "ζ = 1/4": [50, 50, 70, 84, 102, 102, 117, 119, 119, 151, 151, 188, 197, 204, 204, 272, 272, 286, 301, 301, 317, 317, 336, 437, 452, 452, 487], "ζ = 1/2": [87, 87, 88, 88, 96, 120, 127, 127, 134, 134, 136, 177, 181, 181, 186, 276, 278, 278, 304, 304, 318, 318, 339, 445, 450, 450, 472]}}, "density_of_states": {"bin_width_cm-1": 40, "percent_of_modes": [0, 7, 14, 15, 10, 9, 7, 13, 8, 1, 6, 6, 2, 0]}, "mean_frequency_cm-1": 232, "mean_frequency_by_element_cm-1": {"Ba": 103, "Mg": 362, "F": 253}, "debye_temperature_of_the_mean_frequency_K": 445, "widest_gap_cm-1": 25, "branch_groups": [{"branches": 23, "range_cm-1": [0, 370], "kinetic_energy_percent": {"F": 69, "Ba": 26}}, {"branches": 4, "range_cm-1": [395, 524], "kinetic_energy_percent": {"F": 55, "Mg": 44}}], "zero_point_energy_meV_per_atom": 43.2, "vibrational_free_energy_meV_per_atom": {"50 K": 43, "100 K": 40, "200 K": 25, "298 K": 1, "600 K": -113, "1000 K": -324}, "vibrational_entropy_J_per_K_mol_atoms": {"50 K": 2.4, "100 K": 8.3, "200 K": 19.4, "298 K": 27.7, "600 K": 44.0, "1000 K": 56.5}, "isochoric_heat_capacity_J_per_K_mol_atoms": {"50 K": 5.2, "100 K": 12.2, "200 K": 19.4, "298 K": 22.0, "600 K": 24.1, "1000 K": 24.6}, "isochoric_specific_heat_at_298_K_J_per_g_K": 0.48, "mean_on_site_force_constant_N_per_m": {"Ba": 102, "Mg": 212, "F": 84}, "rms_displacement_along_one_axis_at_298_K_Å": {"Ba": 0.087, "Mg": 0.083, "F": 0.112}, "rms_displacement_along_one_axis_at_0_K_Å": {"Ba": 0.037, "Mg": 0.05, "F": 0.066}, "rms_displacement_by_axis_at_298_K_Å": {"Ba": {"c": 0.083, "perpendicular to c": 0.089}, "Mg": {"c": 0.094, "perpendicular to c": 0.077}, "F": {"c": 0.107, "perpendicular to c": 0.115}}}, "structure": {"cell": {"a": 5.747, "c": 4.491}, "sites": [["Ba", "2d", "1/3", "2/3", 0.2716], ["Mg", "1a", 0, 0, 0], ["F", "6i", 0.1696, 0.8304, 0.7684]], "relaxed_in": "r²SCAN", "starting_structure": "a calculated one from the Open Quantum Materials Database"}, "ground_state": {"method": "r²SCAN", "program": "dft", "energy_above_hull_meV_per_atom": 7, "magnetic_order": "none"}, "notes_on_the_results": {"notes": ["The zone's boundary is listed only where a wave doubles the cell. The softest mode there has 92% of its kinetic energy on Ba, and moves the atoms mostly perpendicular to c. Ba moves furthest."]}, "run_times": {"this_property": ["r²SCAN single point, 31 runs: from 10 s (9 atoms, 128 k-points) to 34 s (18 atoms, 64 k-points) on 4 vCPUs (AMD EPYC), summing to 13 min.", "r²SCAN single point, 12 runs (36 atoms, 32 k-points): 14 to 21 s each on 16 vCPUs (AMD EPYC), summing to 3.5 min.", "r²SCAN DFPT permittivity and Born charges with their ground state (9 atoms, 80 k-points, further k-points of its own for the field's response): 17 s on 4 vCPUs (AMD EPYC).", "phonopy, phonon spectrum and thermal properties from given force constants (9 atoms): 2 s on 4 vCPUs (Intel Xeon).", "phonopy, phonon density of states from given force constants (9 atoms): 2 s on 4 vCPUs (Intel Xeon).", "phonopy, phonon dispersion from given force constants (9 atoms): 1 s on 4 vCPUs (Intel Xeon).", "Together these used 1.8 vCPU-hours."]}}